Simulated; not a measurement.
{"formula": "Hf3Mn2In3", "space_group": "P-62m", "property": "electric field gradients and quadrupole couplings", "method": {"name": "r²SCAN", "program": "dft", "known_error": "In our tests on 74 crystals, none a known magnet or with a U, 83 quadrupole couplings lay typically 10% from the measured ones, but small ones can be far off, and in four salts with nearly degenerate d orbitals Fe's Mössbauer splittings were mostly 1.6 to 3 times too large."}, "notes": ["The gradients are for atoms at rest. Vzz is the tensor's principal value of largest size. A coupling is the size of eQVzz/h, for the isotope's tabulated quadrupole moment Q (Stone, IAEA, INDC(NDS)-0833, 2021).", "Spin–orbit coupling is left out, which can move the gradients at and beside Hf and In. In our tests it moved some heavy elements' by next to nothing, and Bi's in Bi₂Se₃ by over half.", "The gradients are those of the magnetic state, whose order, uneven filling of the orbitals or slight distortion can give a site a gradient or an asymmetry that the structure's symmetry forbids. Where it makes a site's atoms differ, the largest is given. An NQR line leaves out the hyperfine field of that order, which would split it.", "The remaining notes are on the crystal's structure and ground state.", "r²SCAN can give a metal moments that are too large, or that the real one lacks, and can choose the wrong order."], "caution": "Some of these results are doubtful; see the notes after them.", "structure": {"cell": {"a": 7.41, "c": 3.323}, "sites": [["Hf", "3f", 0.4158, 0, 0], ["Mn", "2d", "1/3", "2/3", 0.5], ["In", "3g", 0.7622, 0, 0.5]], "relaxed_in": "r²SCAN", "starting_structure": "a calculated one from the Alexandria database"}, "values": {"sites": {"Hf": {"Vzz_1e21_V_per_m2": 19.3, "asymmetry": 0.4, "isotope": "177Hf", "quadrupole_coupling_size_MHz": 1570, "highest_NQR_line_MHz": 331}, "Mn": {"Vzz_1e21_V_per_m2": 0.29, "asymmetry": 0.0, "isotope": "55Mn", "quadrupole_coupling_size_MHz": 2.3, "highest_NQR_line_MHz": 0.689}, "In": {"Vzz_1e21_V_per_m2": -10.5, "asymmetry": 0.5, "Vzz_axis": "at right angles to c", "isotope": "115In", "quadrupole_coupling_size_MHz": 195, "highest_NQR_line_MHz": 31.9}}}, "ground_state": {"method": "r²SCAN", "program": "dft", "energy_above_hull_meV_per_atom": 49, "magnetic_order": "ferromagnetic"}, "notes_on_the_results": {"notes": ["By Löwdin's projections, In's p orbital along the axis of Vzz holds 0.93 electrons, and the two across it 0.75 each on average. These counts move charge from anions to cations, so they compare only between sites with like neighbours, and to about 0.03 electron. In our tests an imbalance of under 0.2 electron followed the gradient poorly.", "At Hf and Mn, a coarser mesh of k-points may change the gradient by up to a quarter, or by 0.04 × 10²¹ V/m² where it is small."]}, "run_times": {"this_property": ["r²SCAN single point with electric field gradients, 2 runs (8 atoms, spin-polarised): 49 s (1,539 k-points) and 94 s (3,025 k-points) on 16 vCPUs (AMD EPYC).", "r²SCAN single point (8 atoms, 735 k-points, spin-polarised): 1.8 min on 4 vCPUs (AMD EPYC).", "Together these used 45 vCPU-minutes."]}}